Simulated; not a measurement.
{"formula": "C10H15NO3", "space_group": "P2_1", "property": "electric field gradients and quadrupole couplings", "method": {"name": "r²SCAN+rVV10", "program": "dft", "known_error": "In our tests on 74 crystals, 83 quadrupole couplings of various elements lay typically 10% from the measured ones, and within 25% four times in five, though small ones can be far off."}, "notes": ["The gradients are for atoms at rest. Vzz is the tensor's principal value of largest size. A coupling is the size of eQVzz/h, for the isotope's tabulated quadrupole moment Q (Stone, IAEA, INDC(NDS)-0833, 2021). A site's number counts its element's sites in the structure's order.", "Our tests had no ²H, and no ¹⁴N in a molecule. Where water or a CH₃, NH₃ or NH₄ group turns, a measured coupling is an average, and can be far smaller.", "The remaining notes are on the crystal's structure and ground state.", "In a crystal of molecules, the gap in r²SCAN+rVV10 was typically 35 to 45% narrower than by G₀W₀ in our tests."], "caution": "Some of these results are doubtful; see the notes after them.", "structure": {"cell": {"a": 5.176, "b": 10.088, "c": 8.447, "beta": 96.32}, "sites": [["C", "2a", 0.0077, 0.0004, 0.0621], ["C", "2a", 0.0536, 0.1686, 0.2796], ["C", "2a", 0.0613, 0.9187, 0.3406], ["C", "2a", 0.0814, -0.0032, 0.8908], ["C", "2a", 0.1218, 0.0595, 0.4028], ["C", "2a", 0.1364, 0.8931, 0.1728], ["C", "2a", 0.2922, 0.1784, 0.0401], ["C", "2a", 0.3013, 0.0984, 0.8892], ["C", "2a", 0.4087, 0.0468, 0.4682], ["C", "2a", 0.4268, 0.9034, 0.5275], ["H", "2a", 0.0058, 0.0775, 0.5017], ["H", "2a", 0.0858, 0.5253, 0.1927], ["H", "2a", 0.0611, 0.7956, 0.1331], ["H", "2a", 0.1461, 0.3959, 0.6631], ["H", "2a", 0.1539, 0.6916, 0.7265], ["H", "2a", 0.1411, 0.8979, 0.8587], ["H", "2a", 0.1614, 0.2593, 0.3107], ["H", "2a", 0.2024, 0.4971, 0.9328], ["H", "2a", 0.2809, 0.1647, 0.7864], ["H", "2a", 0.4005, 0.3532, 0.5068], ["H", "2a", 0.4281, 0.8953, 0.6567], ["H", "2a", 0.4545, 0.8484, 0.0772], ["H", "2a", 0.4678, 0.1184, 0.5621], ["H", "2a", 0.4925, 0.0519, 0.8925], ["H", "2a", 0.4696, 0.5618, 0.6278], ["O", "2a", 0.1988, 0.8345, 0.4556], ["O", "2a", 0.4096, 0.8954, 0.173], ["O", "2a", 0.4279, 0.2768, 0.0801], ["N", "2a", 0.1085, 0.1277, 0.1224]], "relaxed_in": "r²SCAN+rVV10", "starting_structure": "a measured one from the Crystallography Open Database"}, "values": {"sites": {"C1": {"Vzz_1e21_V_per_m2": 2.86, "asymmetry": 0.25}, "C2": {"Vzz_1e21_V_per_m2": 3.12, "asymmetry": 0.33}, "C3": {"Vzz_1e21_V_per_m2": 3.47, "asymmetry": 0.22}, "C4": {"Vzz_1e21_V_per_m2": -0.95, "asymmetry": 0.99}, "C5": {"Vzz_1e21_V_per_m2": -0.64, "asymmetry": 0.39}, "C6": {"Vzz_1e21_V_per_m2": 3.2, "asymmetry": 0.16}, "C7": {"Vzz_1e21_V_per_m2": 3.55, "asymmetry": 0.47}, "C8": {"Vzz_1e21_V_per_m2": 0.71, "asymmetry": 0.67}, "C9": {"Vzz_1e21_V_per_m2": -0.79, "asymmetry": 0.93}, "C10": {"Vzz_1e21_V_per_m2": 4.02, "asymmetry": 0.17}, "H1": {"Vzz_1e21_V_per_m2": 2.68, "asymmetry": 0.02, "isotope": "2H", "quadrupole_coupling_size_MHz": 0.185, "highest_NQR_line_MHz": 0.139}, "H2": {"Vzz_1e21_V_per_m2": 2.77, "asymmetry": 0.03, "isotope": "2H", "quadrupole_coupling_size_MHz": 0.191, "highest_NQR_line_MHz": 0.145}, "H3": {"Vzz_1e21_V_per_m2": 2.67, "asymmetry": 0.06, "isotope": "2H", "quadrupole_coupling_size_MHz": 0.184, "highest_NQR_line_MHz": 0.141}, "H4": {"Vzz_1e21_V_per_m2": 2.6, "asymmetry": 0.05, "isotope": "2H", "quadrupole_coupling_size_MHz": 0.18, "highest_NQR_line_MHz": 0.137}, "H5": {"Vzz_1e21_V_per_m2": 2.65, "asymmetry": 0.04, "isotope": "2H", "quadrupole_coupling_size_MHz": 0.183, "highest_NQR_line_MHz": 0.139}, "H6": {"Vzz_1e21_V_per_m2": 2.78, "asymmetry": 0.02, "isotope": "2H", "quadrupole_coupling_size_MHz": 0.192, "highest_NQR_line_MHz": 0.145}, "H7": {"Vzz_1e21_V_per_m2": 2.76, "asymmetry": 0.05, "isotope": "2H", "quadrupole_coupling_size_MHz": 0.19, "highest_NQR_line_MHz": 0.145}, "H8": {"Vzz_1e21_V_per_m2": 2.62, "asymmetry": 0.02, "isotope": "2H", "quadrupole_coupling_size_MHz": 0.181, "highest_NQR_line_MHz": 0.137}, "H9": {"Vzz_1e21_V_per_m2": 2.75, "asymmetry": 0.02, "isotope": "2H", "quadrupole_coupling_size_MHz": 0.19, "highest_NQR_line_MHz": 0.144}, "H10": {"Vzz_1e21_V_per_m2": 2.73, "asymmetry": 0.05, "isotope": "2H", "quadrupole_coupling_size_MHz": 0.188, "highest_NQR_line_MHz": 0.144}, "H11": {"Vzz_1e21_V_per_m2": 2.65, "asymmetry": 0.07, "isotope": "2H", "quadrupole_coupling_size_MHz": 0.183, "highest_NQR_line_MHz": 0.141}, "H12": {"Vzz_1e21_V_per_m2": 3.04, "asymmetry": 0.17, "isotope": "2H", "quadrupole_coupling_size_MHz": 0.21, "highest_NQR_line_MHz": 0.166}, "H13": {"Vzz_1e21_V_per_m2": 2.78, "asymmetry": 0.02, "isotope": "2H", "quadrupole_coupling_size_MHz": 0.192, "highest_NQR_line_MHz": 0.145}, "H14": {"Vzz_1e21_V_per_m2": 2.78, "asymmetry": 0.02, "isotope": "2H", "quadrupole_coupling_size_MHz": 0.192, "highest_NQR_line_MHz": 0.145}, "H15": {"Vzz_1e21_V_per_m2": 2.77, "asymmetry": 0.04, "isotope": "2H", "quadrupole_coupling_size_MHz": 0.192, "highest_NQR_line_MHz": 0.145}, "O1": {"Vzz_1e21_V_per_m2": -19.0, "asymmetry": 0.95, "isotope": "17O", "quadrupole_coupling_size_MHz": 11.8, "highest_NQR_line_MHz": 3.15}, "O2": {"Vzz_1e21_V_per_m2": 15.9, "asymmetry": 0.95, "isotope": "17O", "quadrupole_coupling_size_MHz": 9.84, "highest_NQR_line_MHz": 2.62}, "O3": {"Vzz_1e21_V_per_m2": -12.6, "asymmetry": 0.59, "isotope": "17O", "quadrupole_coupling_size_MHz": 7.8, "highest_NQR_line_MHz": 2.21}, "N": {"Vzz_1e21_V_per_m2": -7.31, "asymmetry": 0.05, "Vzz_axis": "at 84° to its shortest bond (to C)", "isotope": "14N", "quadrupole_coupling_size_MHz": 3.61, "highest_NQR_line_MHz": 2.76}}}, "ground_state": {"method": "r²SCAN+rVV10", "program": "dft", "energy_above_hull_meV_per_atom": 149, "magnetic_order": "none"}, "notes_on_the_results": {"notes": ["Among the atoms of N, Vzz lies along 2 different directions.", "By Löwdin's projections, N's p orbital along the axis of Vzz holds 1.55 electrons, and the two across it 1.18 each on average. These counts move charge from anions to cations, so they compare only between sites with like neighbours, and to about 0.03 electron. In our tests such counts followed large changes of a gradient, but not always those of about 10%.", "Where the asymmetry is near 1, Vzz's sign and axis say little.", "The remaining notes are on the crystal's structure and ground state.", "Its volume ends 6% smaller than in the measured structure from which it began. The calculation leaves out thermal and zero-point expansion."]}, "run_times": {"this_property": ["r²SCAN+rVV10 single point with electric field gradients (58 atoms, 84 k-points): 14 s on 16 vCPUs (AMD EPYC).", "r²SCAN+rVV10 single point (58 atoms, 84 k-points): 34 s on 16 vCPUs (AMD EPYC).", "Together these used 13 vCPU-minutes."]}}